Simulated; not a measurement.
{"material": "amorphous Si₀.₈Al₀.₂O₀.₇₆N₀.₇₆ on Si₃Ge", "family": "amorphous insulators on silicon, germanium and other cubic channels", "design": {"channel": "Si3Ge", "host": "Si", "guest": "Al", "share": 0.2, "nitrogen": 0.5}, "what": "one periodic stack of amorphous Si₀.₈Al₀.₂O₀.₇₆N₀.₇₆ and Si₃Ge(001), with two interfaces", "formula": "Al12Ge24N52O52Si112", "method": "A stack is periodic, with two abrupt interfaces on Si₃Ge(001), and has no native oxide, interlayer, hydrogen or fixed charge. The insulator has just enough extra anions to take the electrons of the faces' cut bonds. The channel is an unstrained, ordered cell of eight atoms, and not a random alloy. The insulator was melted and quenched between the faces by the learned potential PET-MAD, with every mass set to 25 u, under restraints that keep the channel whole, its back bonds free of anions, the anions apart and the film unpolarised. Then r²SCAN relaxed it for up to about eight steps at one k-point, with the channel's inner planes held, and lined up the two sides by the potentials at their atoms. The insulator's edges are medians over 5 cells of the glass alone, which PET-MAD quenched and r²SCAN relaxed. They are from PBE0 with 1/ε∞ of exact exchange, in one snapshot of PET-MAD's zero-point and 300 K vibrations. The channel's edges are HSE06's at r²SCAN's lattice, with the valence edge raised as spin–orbit coupling raises r²SCAN's. The code is our DFT code, but for the channel's lattice and spin–orbit shift and the glass's ε∞, which are VASP's.", "check_against_measurements": {"summary": "This method failed its check, against internal photoemission from one group on 12 channels and photoemission from seven groups on silicon. Between channels, a change in the insulator's conduction edge over the channel's valence edge was 0.68 eV off (root mean square), where 0.5 was allowed and predicting no change gives 0.70. A change of insulator was 0.69 eV off for electrons, against 0.64, and 0.87 for holes, against 0.92. Without silica, both were about twice as far off as predicting no change. Against internal photoemission, the conduction edges of insulators other than silica lay 0.5 eV too low on silicon, on average, and 0.5 eV too high on germanium. Barriers for holes were 0.7 eV too high on average, and Al₂O₃'s and HfO₂'s on silicon 0.9 to 2.3 eV too high. Nine of the alloy channels weren't compared, SiGe among them. The channel's gap, which the barrier for electrons subtracts, is unchecked, as are the density, the permittivity and the bonds.", "properties": {}}, "caveats": ["The potential feels no long-range field, and it sets where the ions near the interface end up, and so the interface's dipole. Melting eight pairs again in r²SCAN moved their mean barriers by up to 0.7 eV, and the standard errors leave that out.", "A stack has a gap if r²SCAN gives it over 0.3 eV at its one k-point. The others are averaged in, and the mean is unsound if they are the majority.", "By our own rule, a cell is partly crystallised if its cations' strongest Bragg peak is over half a perfect crystal's. Glassy ones have 0.15 to 0.4 of it, and some lie between.", "The hybrid's gaps of these glasses can miss those of real films by about 2 eV either way. Silica's is 9.9 eV against a measured 8.9 (Afanas'ev and Stesmans, 2000)."], "against_photoemission": "This very pair wasn't compared. In the check's Si₀.₅₇Hf₀.₄₃O₁.₂₆N₀.₄₉ on Si, the insulator's conduction edge over the channel's valence edge is 0.38 eV above one group's measured value, and the barrier for holes is 0.60 eV above one group's measured value. Nitrogen moves the valence edge, and this design may miss by another amount.", "this_stack": {"electron_barrier_ev": null, "hole_barrier_ev": null, "r2scan_gap_at_one_k_point_ev": 0.298}, "mean_of_all_stacks": {"electron_barrier_ev": null, "hole_barrier_ev": null, "percent_with_a_gap": 0.0}, "partly_crystallised": false, "strongest_bragg_peak_of_the_cations": 0.193, "mean_atom_of_the_channel_faces": {"bonds_to_insulator_anions": 1.875, "bonds_to_insulator_cations": 0.375, "bonds_along_the_face": 0.125, "share_with_under_four_bonds": 0.0}, "largest_force_left_ev_angstrom": 0.09, "quench_ps": 13.8, "structure_from_learned_potential": {"lattice_angstrom": [[10.99, 0.0, 0.0], [0.0, 10.99, 0.0], [0.0, 0.0, 33.395]], "sites_fractional": [["Si", 0.9373, 0.9435, 0.4107], ["Si", 0.2804, 0.2984, 0.4207], ["Si", 0.0138, 0.5218, 0.4093], ["Si", 0.2151, 0.7079, 0.4165], ["Si", 0.5092, 0.0159, 0.413], ["Si", 0.7087, 0.2117, 0.4134], ["Si", 0.4903, 0.4946, 0.4157], ["Si", 0.7739, 0.798, 0.4086], ["Ge", 0.1309, 0.3786, 0.3724], ["Si", 0.3735, 0.1399, 0.3753], ["Ge", 0.1161, 0.8659, 0.3752], ["Si", 0.3721, 0.6241, 0.373], ["Ge", 0.6151, 0.3676, 0.3718], ["Si", 0.8687, 0.1205, 0.3734], ["Ge", 0.614, 0.8779, 0.369], ["Si", 0.8713, 0.6347, 0.3708], ["Si", 0.9995, 0.2469, 0.3323], ["Ge", 0.2474, 0.0031, 0.3338], ["Si", 0.9987, 0.7498, 0.3286], ["Ge", 0.2542, 0.5007, 0.3288], ["Si", 0.4941, 0.2476, 0.3287], ["Ge", 0.7487, 0.0014, 0.3282], ["Si", 0.4939, 0.746, 0.3298], ["Ge", 0.7475, 0.4984, 0.331], ["Si", 0.1236, 0.1264, 0.288], ["Si", 0.3764, 0.3736, 0.288], ["Si", 0.1236, 0.6264, 0.288], ["Si", 0.3764, 0.8736, 0.288], ["Si", 0.6236, 0.1264, 0.288], ["Si", 0.8764, 0.3736, 0.288], ["Si", 0.6236, 0.6264, 0.288], ["Si", 0.8764, 0.8736, 0.288], ["Si", 0.9986, 0.0014, 0.2477], ["Si", 0.2514, 0.2486, 0.2477], ["Si", 0.9986, 0.5014, 0.2477], ["Si", 0.2514, 0.7486, 0.2477], ["Si", 0.4986, 0.0014, 0.2477], ["Si", 0.7514, 0.2486, 0.2477], ["Si", 0.4986, 0.5014, 0.2477], ["Si", 0.7514, 0.7486, 0.2477], ["Ge", 0.1236, 0.3736, 0.2066], ["Si", 0.3764, 0.1264, 0.2066], ["Ge", 0.1236, 0.8736, 0.2066], ["Si", 0.3764, 0.6264, 0.2066], ["Ge", 0.6236, 0.3736, 0.2066], ["Si", 0.8764, 0.1264, 0.2066], ["Ge", 0.6236, 0.8736, 0.2066], ["Si", 0.8764, 0.6264, 0.2066], ["Si", 0.9986, 0.2486, 0.1645], ["Ge", 0.2514, 0.0014, 0.1645], ["Si", 0.9986, 0.7486, 0.1645], ["Ge", 0.2514, 0.5014, 0.1645], ["Si", 0.4986, 0.2486, 0.1645], ["Ge", 0.7514, 0.0014, 0.1645], ["Si", 0.4986, 0.7486, 0.1645], ["Ge", 0.7514, 0.5014, 0.1645], ["Si", 0.1236, 0.1264, 0.1234], ["Si", 0.3764, 0.3736, 0.1234], ["Si", 0.1236, 0.6264, 0.1234], ["Si", 0.3764, 0.8736, 0.1234], ["Si", 0.6236, 0.1264, 0.1234], ["Si", 0.8764, 0.3736, 0.1234], ["Si", 0.6236, 0.6264, 0.1234], ["Si", 0.8764, 0.8736, 0.1234], ["Si", 0.0022, 0.0008, 0.0823], ["Si", 0.2509, 0.2526, 0.0826], ["Si", 0.0023, 0.4915, 0.0827], ["Si", 0.2601, 0.7453, 0.0843], ["Si", 0.5004, 0.998, 0.0841], ["Si", 0.7612, 0.2428, 0.0816], ["Si", 0.4993, 0.4992, 0.0827], ["Si", 0.7522, 0.7457, 0.083], ["Ge", 0.119, 0.3635, 0.0369], ["Si", 0.3864, 0.1326, 0.0455], ["Ge", 0.1463, 0.8821, 0.0456], ["Si", 0.3798, 0.626, 0.0406], ["Ge", 0.6302, 0.3706, 0.0441], ["Si", 0.8808, 0.1153, 0.0365], ["Ge", 0.6201, 0.8687, 0.0427], ["Si", 0.8734, 0.6111, 0.0442], ["Si", 0.0211, 0.2157, 0.9929], ["Ge", 0.2594, 0.029, 0.9988], ["Si", 0.0207, 0.7353, 0.0168], ["Ge", 0.2313, 0.5215, 0.9983], ["Si", 0.5359, 0.2221, 0.0051], ["Ge", 0.732, 0.996, 0.9959], ["Si", 0.5184, 0.7356, 0.9982], ["Ge", 0.7193, 0.5144, 0.9971], ["N", 0.052, 0.1016, 0.5131], ["Si", 0.717, 0.8563, 0.5872], ["N", 0.5695, 0.2607, 0.5739], ["N", 0.3028, 0.4303, 0.8666], ["Si", 0.2007, 0.6985, 0.9499], ["O", 0.6118, 0.1742, 0.8297], ["Al", 0.1502, 0.6768, 0.4905], ["N", 0.6218, 0.6346, 0.9787], ["N", 0.8122, 0.8357, 0.5454], ["Si", 0.8746, 0.8018, 0.948], ["O", 0.9315, 0.4148, 0.4295], ["O", 0.8337, 0.6152, 0.8595], ["Si", 0.6165, 0.1603, 0.8775], ["Si", 0.9188, 0.1794, 0.5102], ["O", 0.6022, 0.0187, 0.8914], ["O", 0.9698, 0.6592, 0.7469], ["N", 0.2744, 0.5627, 0.9439], ["O", 0.5044, 0.2669, 0.4908], ["Si", 0.3363, 0.281, 0.8671], ["Si", 0.4855, 0.4895, 0.7103], ["N", 0.3231, 0.2589, 0.6172], ["Si", 0.3746, 0.7024, 0.6888], ["Al", 0.845, 0.3036, 0.9186], ["Si", 0.7218, 0.1356, 0.6821], ["Si", 0.3278, 0.8856, 0.4757], ["Al", 0.8375, 0.8937, 0.6721], ["Si", 0.3706, 0.8949, 0.9346], ["Al", 0.1311, 0.2898, 0.7221], ["N", 0.1822, 0.6131, 0.7915], ["O", 0.1817, 0.5748, 0.5279], ["O", 0.62, 0.0628, 0.711], ["Si", 0.3529, 0.7972, 0.8551], ["Si", 0.8162, 0.9648, 0.8183], ["Si", 0.3706, 0.277, 0.6648], ["N", 0.3494, 0.622, 0.5881], ["O", 0.7735, 0.4082, 0.5634], ["Si", 0.489, 0.1171, 0.7274], ["Si", 0.5005, 0.6447, 0.583], ["N", 0.6602, 0.7647, 0.8845], ["O", 0.4638, 0.0459, 0.5919], ["Si", 0.9847, 0.9406, 0.8817], ["N", 0.3509, 0.3954, 0.5362], ["O", 0.433, 0.937, 0.4453], ["O", 0.172, 0.4368, 0.5946], ["O", 0.5654, 0.0622, 0.5266], ["O", 0.1878, 0.0337, 0.803], ["N", 0.2276, 0.348, 0.6766], ["N", 0.2741, 0.7495, 0.4613], ["Si", 0.709, 0.8727, 0.7634], ["N", 0.9413, 0.9408, 0.4609], ["Si", 0.9987, 0.131, 0.6612], ["N", 0.3481, 0.7631, 0.7353], ["Al", 0.4108, 0.0113, 0.5436], ["O", 0.9681, 0.4893, 0.8022], ["Al", 0.2139, 0.5576, 0.8428], ["O", 0.399, 0.1544, 0.691], ["N", 0.758, 0.9073, 0.9471], ["O", 0.032, 0.1825, 0.7046], ["O", 0.5856, 0.7634, 0.5833], ["N", 0.2075, 0.9869, 0.4755], ["N", 0.3781, 0.0402, 0.9544], ["N", 0.621, 0.0978, 0.4345], ["N", 0.3659, 0.2081, 0.8223], ["Si", 0.2222, 0.4913, 0.6991], ["O", 0.6427, 0.608, 0.8169], ["N", 0.7772, 0.8119, 0.8074], ["Si", 0.4216, 0.8761, 0.7638], ["O", 0.074, 0.5655, 0.8679], ["N", 0.2577, 0.2126, 0.9075], ["Si", 0.9512, 0.5188, 0.849], ["Si", 0.3139, 0.6804, 0.7782], ["N", 0.3536, 0.8144, 0.8064], ["Si", 0.0567, 0.5555, 0.7664], ["O", 0.5671, 0.5222, 0.5717], ["O", 0.7169, 0.0106, 0.7851], ["N", 0.1026, 0.4569, 0.7304], ["O", 0.8923, 0.4233, 0.8835], ["O", 0.5848, 0.5772, 0.4455], ["Si", 0.8415, 0.3866, 0.4671], ["N", 0.4663, 0.297, 0.9654], ["N", 0.8066, 0.8467, 0.7257], ["N", 0.4937, 0.3683, 0.679], ["N", 0.3992, 0.0286, 0.7592], ["N", 0.0553, 0.8053, 0.515], ["Si", 0.0661, 0.9529, 0.8008], ["O", 0.4185, 0.5877, 0.795], ["Si", 0.086, 0.8705, 0.6467], ["Si", 0.5557, 0.3819, 0.9294], ["O", 0.9786, 0.8355, 0.9152], ["Al", 0.8778, 0.4774, 0.5344], ["N", 0.11, 0.6457, 0.9869], ["O", 0.061, 0.8808, 0.8441], ["N", 0.2504, 0.2513, 0.4688], ["N", 0.9867, 0.2541, 0.9431], ["N", 0.8513, 0.0666, 0.6673], ["N", 0.4781, 0.7955, 0.952], ["N", 0.2306, 0.8415, 0.9449], ["Si", 0.2623, 0.4997, 0.5589], ["Si", 0.2672, 0.7047, 0.6253], ["O", 0.3852, 0.9057, 0.8843], ["O", 0.3769, 0.7876, 0.6489], ["O", 0.7751, 0.8227, 0.6299], ["O", 0.0513, 0.2406, 0.6294], ["O", 0.2276, 0.2212, 0.7561], ["N", 0.9932, 0.825, 0.6822], ["Si", 0.7098, 0.6302, 0.4645], ["O", 0.9306, 0.8273, 0.9916], ["Si", 0.548, 0.5217, 0.7934], ["Si", 0.7232, 0.7086, 0.8402], ["Si", 0.3918, 0.1846, 0.9348], ["O", 0.3464, 0.4901, 0.7281], ["O", 0.6307, 0.1798, 0.6449], ["Si", 0.9391, 0.7516, 0.5415], ["O", 0.6758, 0.4187, 0.6305], ["N", 0.5084, 0.5197, 0.9113], ["N", 0.2515, 0.6165, 0.6706], ["O", 0.3836, 0.8741, 0.5203], ["Si", 0.2084, 0.1307, 0.4997], ["O", 0.7398, 0.2125, 0.8956], ["O", 0.9413, 0.0318, 0.8035], ["Si", 0.6444, 0.3936, 0.5827], ["O", 0.6335, 0.1257, 0.9844], ["O", 0.0812, 0.0165, 0.6436], ["Si", 0.6333, 0.321, 0.6625], ["N", 0.3176, 0.6636, 0.8725], ["O", 0.5408, 0.3919, 0.8161], ["O", 0.4997, 0.6208, 0.6879], ["N", 0.7312, 0.2912, 0.4555], ["N", 0.4903, 0.2498, 0.895], ["Al", 0.8049, 0.5428, 0.9098], ["N", 0.7993, 0.5301, 0.4858], ["O", 0.6931, 0.0021, 0.5889], ["N", 0.7365, 0.7798, 0.4603], ["O", 0.5187, 0.2326, 0.7571], ["O", 0.7314, 0.2801, 0.6975], ["Si", 0.2897, 0.1237, 0.7845], ["N", 0.8307, 0.9651, 0.8693], ["Al", 0.5717, 0.6789, 0.9263], ["N", 0.1395, 0.1234, 0.9759], ["Si", 0.3775, 0.3364, 0.4888], ["Al", 0.6342, 0.169, 0.4882], ["N", 0.7913, 0.0976, 0.5057], ["O", 0.0573, 0.0624, 0.8959], ["O", 0.9391, 0.6125, 0.5533], ["Al", 0.8021, 0.9272, 0.4945], ["N", 0.9273, 0.3333, 0.5068], ["N", 0.3808, 0.4123, 0.4406], ["Si", 0.5907, 0.1032, 0.5757], ["Si", 0.1805, 0.3178, 0.625], ["Al", 0.3922, 0.2517, 0.567], ["N", 0.7197, 0.4196, 0.9408], ["O", 0.8488, 0.6579, 0.9409], ["Si", 0.5107, 0.2514, 0.8049], ["Si", 0.0636, 0.9516, 0.4918], ["N", 0.1018, 0.615, 0.4379], ["N", 0.3072, 0.1362, 0.5373], ["O", 0.5655, 0.8419, 0.7583], ["Si", 0.114, 0.1636, 0.9263], ["N", 0.151, 0.7907, 0.6121], ["Si", 0.3571, 0.5362, 0.9007], ["Si", 0.9571, 0.7982, 0.7308], ["O", 0.0531, 0.8707, 0.7612], ["O", 0.5823, 0.4937, 0.7471], ["Si", 0.707, 0.9148, 0.8984]]}, "structure_after_r2scan": {"lattice_angstrom": [[10.99, 0.0, 0.0], [0.0, 10.99, 0.0], [0.0, 0.0, 33.395]], "sites_fractional": [["Si", 0.9368, 0.9432, 0.4099], ["Si", 0.279, 0.2973, 0.4197], ["Si", 0.0123, 0.5227, 0.4085], ["Si", 0.2165, 0.7069, 0.4161], ["Si", 0.5074, 0.0153, 0.4116], ["Si", 0.7092, 0.211, 0.4131], ["Si", 0.4898, 0.4956, 0.4157], ["Si", 0.7741, 0.799, 0.4082], ["Ge", 0.1297, 0.3784, 0.3722], ["Si", 0.3707, 0.1408, 0.3752], ["Ge", 0.1181, 0.8684, 0.3746], ["Si", 0.3729, 0.6245, 0.3719], ["Ge", 0.6158, 0.3729, 0.3709], ["Si", 0.8705, 0.1219, 0.3723], ["Ge", 0.6137, 0.8775, 0.3687], ["Si", 0.8707, 0.6371, 0.3709], ["Si", 0.9999, 0.2482, 0.3316], ["Ge", 0.2491, 0.0038, 0.333], ["Si", 0.9992, 0.7508, 0.3288], ["Ge", 0.254, 0.5, 0.3286], ["Si", 0.4944, 0.247, 0.3293], ["Ge", 0.7487, 0.0014, 0.3282], ["Si", 0.4947, 0.7462, 0.3292], ["Ge", 0.7502, 0.5009, 0.3306], ["Si", 0.1236, 0.1264, 0.288], ["Si", 0.3764, 0.3736, 0.288], ["Si", 0.1236, 0.6264, 0.288], ["Si", 0.3764, 0.8736, 0.288], ["Si", 0.6236, 0.1264, 0.288], ["Si", 0.8764, 0.3736, 0.288], ["Si", 0.6236, 0.6264, 0.288], ["Si", 0.8764, 0.8736, 0.288], ["Si", 0.9986, 0.0014, 0.2477], ["Si", 0.2514, 0.2486, 0.2477], ["Si", 0.9986, 0.5014, 0.2477], ["Si", 0.2514, 0.7486, 0.2477], ["Si", 0.4986, 0.0014, 0.2477], ["Si", 0.7514, 0.2486, 0.2477], ["Si", 0.4986, 0.5014, 0.2477], ["Si", 0.7514, 0.7486, 0.2477], ["Ge", 0.1236, 0.3736, 0.2066], ["Si", 0.3764, 0.1264, 0.2066], ["Ge", 0.1236, 0.8736, 0.2066], ["Si", 0.3764, 0.6264, 0.2066], ["Ge", 0.6236, 0.3736, 0.2066], ["Si", 0.8764, 0.1264, 0.2066], ["Ge", 0.6236, 0.8736, 0.2066], ["Si", 0.8764, 0.6264, 0.2066], ["Si", 0.9986, 0.2486, 0.1645], ["Ge", 0.2514, 0.0014, 0.1645], ["Si", 0.9986, 0.7486, 0.1645], ["Ge", 0.2514, 0.5014, 0.1645], ["Si", 0.4986, 0.2486, 0.1645], ["Ge", 0.7514, 0.0014, 0.1645], ["Si", 0.4986, 0.7486, 0.1645], ["Ge", 0.7514, 0.5014, 0.1645], ["Si", 0.1236, 0.1264, 0.1234], ["Si", 0.3764, 0.3736, 0.1234], ["Si", 0.1236, 0.6264, 0.1234], ["Si", 0.3764, 0.8736, 0.1234], ["Si", 0.6236, 0.1264, 0.1234], ["Si", 0.8764, 0.3736, 0.1234], ["Si", 0.6236, 0.6264, 0.1234], ["Si", 0.8764, 0.8736, 0.1234], ["Si", 0.0007, 0.003, 0.0823], ["Si", 0.2504, 0.2526, 0.0822], ["Si", 0.0012, 0.4918, 0.0825], ["Si", 0.2581, 0.7477, 0.0842], ["Si", 0.4996, 0.9988, 0.0839], ["Si", 0.7593, 0.245, 0.0814], ["Si", 0.4977, 0.5013, 0.0826], ["Si", 0.75, 0.7467, 0.0828], ["Ge", 0.1176, 0.3642, 0.0361], ["Si", 0.3824, 0.13, 0.0445], ["Ge", 0.1423, 0.8841, 0.0454], ["Si", 0.378, 0.6286, 0.0401], ["Ge", 0.6271, 0.3721, 0.0436], ["Si", 0.8792, 0.1181, 0.0359], ["Ge", 0.6187, 0.8702, 0.0418], ["Si", 0.872, 0.6123, 0.044], ["Si", 0.0186, 0.2185, 0.9922], ["Ge", 0.2536, 0.0277, 0.9971], ["Si", 0.0166, 0.7383, 0.0166], ["Ge", 0.2284, 0.5249, 0.9982], ["Si", 0.5312, 0.224, 0.0049], ["Ge", 0.7299, 0.9999, 0.9957], ["Si", 0.5155, 0.7375, 0.9976], ["Ge", 0.7169, 0.517, 0.9965], ["N", 0.0523, 0.1015, 0.5112], ["Si", 0.7194, 0.8579, 0.586], ["N", 0.5707, 0.2613, 0.5722], ["N", 0.3003, 0.4328, 0.866], ["Si", 0.2008, 0.7039, 0.9502], ["O", 0.6094, 0.1756, 0.8288], ["Al", 0.1518, 0.6771, 0.4898], ["N", 0.6193, 0.6371, 0.9781], ["N", 0.8153, 0.8355, 0.5446], ["Si", 0.8723, 0.8058, 0.9471], ["O", 0.9278, 0.4169, 0.4283], ["O", 0.8314, 0.6186, 0.8582], ["Si", 0.6133, 0.1636, 0.8768], ["Si", 0.9189, 0.179, 0.5081], ["O", 0.5995, 0.022, 0.8906], ["O", 0.9694, 0.6593, 0.7452], ["N", 0.2724, 0.5675, 0.9434], ["O", 0.504, 0.266, 0.4883], ["Si", 0.3343, 0.2835, 0.8662], ["Si", 0.4842, 0.4925, 0.7089], ["N", 0.3245, 0.2597, 0.616], ["Si", 0.3716, 0.7039, 0.6873], ["Al", 0.8419, 0.3072, 0.9179], ["Si", 0.7221, 0.139, 0.6812], ["Si", 0.3299, 0.8849, 0.4749], ["Al", 0.8379, 0.8968, 0.6715], ["Si", 0.371, 0.8986, 0.9336], ["Al", 0.1314, 0.2889, 0.7204], ["N", 0.1807, 0.6128, 0.79], ["O", 0.1831, 0.5738, 0.5267], ["O", 0.6209, 0.0653, 0.7101], ["Si", 0.3519, 0.7984, 0.854], ["Si", 0.8142, 0.9668, 0.817], ["Si", 0.3718, 0.278, 0.6636], ["N", 0.351, 0.6213, 0.5868], ["O", 0.7767, 0.4053, 0.5627], ["Si", 0.4897, 0.1186, 0.7266], ["Si", 0.5027, 0.6451, 0.5811], ["N", 0.6573, 0.7679, 0.8832], ["O", 0.4658, 0.0459, 0.591], ["Si", 0.9815, 0.9452, 0.8807], ["N", 0.3518, 0.3951, 0.5348], ["O", 0.4341, 0.9344, 0.4439], ["O", 0.1737, 0.4373, 0.5933], ["O", 0.5652, 0.0632, 0.5253], ["O", 0.186, 0.0358, 0.8015], ["N", 0.2281, 0.3487, 0.6752], ["N", 0.2764, 0.7488, 0.4605], ["Si", 0.7077, 0.8745, 0.762], ["N", 0.9442, 0.9376, 0.4601], ["Si", 0.9985, 0.1301, 0.6585], ["N", 0.3461, 0.7647, 0.734], ["Al", 0.4117, 0.0108, 0.5429], ["O", 0.9663, 0.4899, 0.801], ["Al", 0.2107, 0.5586, 0.8417], ["O", 0.4008, 0.1559, 0.6898], ["N", 0.7551, 0.9105, 0.9462], ["O", 0.0396, 0.1766, 0.7019], ["O", 0.5893, 0.7635, 0.5816], ["N", 0.2096, 0.9861, 0.4749], ["N", 0.3767, 0.0439, 0.9532], ["N", 0.6192, 0.0991, 0.4323], ["N", 0.3644, 0.2106, 0.8211], ["Si", 0.2206, 0.4917, 0.698], ["O", 0.6405, 0.61, 0.8158], ["N", 0.7746, 0.8141, 0.8062], ["Si", 0.4199, 0.8773, 0.7625], ["O", 0.0708, 0.5687, 0.8664], ["N", 0.2552, 0.2155, 0.9065], ["Si", 0.948, 0.5216, 0.8477], ["Si", 0.3124, 0.681, 0.7768], ["N", 0.3527, 0.8154, 0.8051], ["Si", 0.055, 0.5552, 0.7649], ["O", 0.5702, 0.523, 0.5694], ["O", 0.7159, 0.0126, 0.7835], ["N", 0.1007, 0.456, 0.7289], ["O", 0.8884, 0.4263, 0.8821], ["O", 0.5837, 0.5771, 0.4448], ["Si", 0.8402, 0.388, 0.4662], ["N", 0.4649, 0.2996, 0.9646], ["N", 0.8065, 0.8484, 0.7247], ["N", 0.4937, 0.3712, 0.6776], ["N", 0.3989, 0.0305, 0.7582], ["N", 0.0577, 0.805, 0.5143], ["Si", 0.0643, 0.9547, 0.7998], ["O", 0.4167, 0.589, 0.7939], ["Si", 0.0824, 0.8685, 0.6441], ["Si", 0.5536, 0.386, 0.9291], ["O", 0.9768, 0.8419, 0.9148], ["Al", 0.879, 0.4765, 0.5335], ["N", 0.1096, 0.6512, 0.9868], ["O", 0.059, 0.8845, 0.8435], ["N", 0.2497, 0.2503, 0.4678], ["N", 0.984, 0.258, 0.9424], ["N", 0.8508, 0.0696, 0.6662], ["N", 0.4765, 0.7981, 0.9513], ["N", 0.2302, 0.8475, 0.9447], ["Si", 0.2646, 0.5002, 0.5579], ["Si", 0.2652, 0.703, 0.6238], ["O", 0.3845, 0.9064, 0.8833], ["O", 0.3722, 0.7889, 0.6473], ["O", 0.778, 0.8262, 0.6287], ["O", 0.0528, 0.2417, 0.6275], ["O", 0.2287, 0.2233, 0.7547], ["N", 0.9945, 0.8286, 0.6815], ["Si", 0.7076, 0.6311, 0.4648], ["O", 0.9282, 0.8295, 0.9907], ["Si", 0.5464, 0.5235, 0.7923], ["Si", 0.7203, 0.7115, 0.839], ["Si", 0.3896, 0.1881, 0.9339], ["O", 0.3451, 0.4918, 0.7267], ["O", 0.6307, 0.1825, 0.644], ["Si", 0.9423, 0.751, 0.5412], ["O", 0.6761, 0.4208, 0.629], ["N", 0.5061, 0.5226, 0.9104], ["N", 0.2498, 0.6165, 0.6692], ["O", 0.3869, 0.8739, 0.5193], ["Si", 0.2095, 0.1301, 0.4988], ["O", 0.7361, 0.2166, 0.895], ["O", 0.9398, 0.0339, 0.8023], ["Si", 0.646, 0.3938, 0.5812], ["O", 0.6307, 0.1293, 0.9846], ["O", 0.0734, 0.0139, 0.6383], ["Si", 0.6338, 0.324, 0.6613], ["N", 0.3144, 0.6653, 0.8712], ["O", 0.5395, 0.394, 0.8151], ["O", 0.4975, 0.6236, 0.6864], ["N", 0.7305, 0.2915, 0.4546], ["N", 0.4869, 0.2529, 0.8939], ["Al", 0.8027, 0.5467, 0.9088], ["N", 0.7981, 0.5301, 0.4854], ["O", 0.696, 0.0044, 0.5869], ["N", 0.737, 0.7807, 0.4599], ["O", 0.5187, 0.2339, 0.7563], ["O", 0.7321, 0.2839, 0.6964], ["Si", 0.2891, 0.1256, 0.7833], ["N", 0.8275, 0.9681, 0.868], ["Al", 0.5701, 0.6814, 0.9256], ["N", 0.1354, 0.125, 0.9747], ["Si", 0.3768, 0.3348, 0.4878], ["Al", 0.6333, 0.1681, 0.4872], ["N", 0.7923, 0.0963, 0.5031], ["O", 0.0534, 0.0683, 0.8942], ["O", 0.9406, 0.6116, 0.5525], ["Al", 0.8034, 0.925, 0.4937], ["N", 0.9275, 0.3328, 0.5052], ["N", 0.38, 0.4112, 0.4391], ["Si", 0.5916, 0.1041, 0.5744], ["Si", 0.1822, 0.3186, 0.6236], ["Al", 0.3929, 0.2527, 0.5658], ["N", 0.7176, 0.4241, 0.9398], ["O", 0.8477, 0.6618, 0.9396], ["Si", 0.5093, 0.2535, 0.804], ["Si", 0.0659, 0.9505, 0.4911], ["N", 0.1033, 0.6148, 0.4366], ["N", 0.309, 0.1363, 0.5361], ["O", 0.5639, 0.8442, 0.7566], ["Si", 0.1108, 0.1676, 0.9254], ["N", 0.1464, 0.7851, 0.6102], ["Si", 0.3539, 0.5392, 0.8999], ["Si", 0.9566, 0.799, 0.7297], ["O", 0.0516, 0.8701, 0.7609], ["O", 0.5805, 0.4967, 0.7459], ["Si", 0.7042, 0.9178, 0.8975]]}, "definitions": "The barrier for holes is the channel's valence edge less the insulator's, and that for electrons is the insulator's conduction edge less the channel's. By our own rule, the glass's valence edge passes over one filled level for every 20 anions, which in oxides usually puts it 0.2 to 0.7 eV under the highest, and with nitrogen can put it further. Its conduction edge passes over up to as many empty levels that are spread over fewer than ten atoms.", "notes_on_the_results": {"why_null": "Most of this design's stacks have no gap, so charge can cross their interfaces and pin the line-up. The mean barriers are left null, as are those of each stack with no gap."}, "run_times": ["r²SCAN and HSE06 on the channel's crystal in our DFT code (8 atoms): 120 s on 16 vCPUs (Intel Xeon).", "melt, quench and vibrations of the glass with PET-MAD, 6 runs (126 atoms): 1,090 to 1,171 s each on 4 vCPUs (Intel Xeon).", "r²SCAN relaxation of the glass in our DFT code, 5 runs (126 atoms): 115 to 308 s each on 16 vCPUs (AMD EPYC, Intel Xeon).", "levels of the glass in our DFT code, once with HSE06 and twice with dielectric-dependent PBE0, 5 runs (126 atoms): 149 to 231 s each on 16 vCPUs (AMD EPYC).", "r²SCAN relaxation of the glass in our DFT code, with no result: 765 s on 16 vCPUs (Intel Xeon).", "melt and quench of the insulator on the channel with PET-MAD, 10 runs (252 atoms): 1,099 to 1,524 s each on 16 vCPUs (AMD EPYC).", "r²SCAN relaxation of the stack in our DFT code, 10 runs (252 atoms): 132 to 512 s each on 16 vCPUs (AMD EPYC, Intel Xeon)."]}